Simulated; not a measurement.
{"formula": "Ca3PuN4", "space_group": "C2/m", "property": "Bader charges", "method": {"name": "r²SCAN, with Bader's analysis of the density", "program": "our DFT code", "known_error": "In our tests on over 100 crystals, our DFT code's and VASP's mean charges of an element differed by 0.01 e in the median, and by about 0.3 e at most, in perchlorates, where our DFT code's match a calculation with all the electrons."}, "notes": ["Sites are numbered by element in the order of the structure's list, and are given only where an element's atoms differ by 0.05 e or more.", "A Bader charge is not an oxidation state: in a salt it's usually smaller, and in an alloy it also counts how the atoms share the space.", "Our own script averages the atoms' charges, and gives any maximum of the density on a bond between two like atoms of a non-metal or metalloid to those atoms.", "The values leave out spin–orbit coupling.", "The remaining notes are on the crystal's structure and ground state.", "A partly filled 5f shell has several states in r²SCAN, and a calculation can end in one that is up to 0.1 eV per atom above the lowest, with another gap and another ranking of the magnetic orders. An order of the 5f electrons can distort a crystal far more here than it really does: in our tests it strained a cubic one by 3.5%.", "r²SCAN puts the filled 5f levels of plutonium too high and the empty ones too low, so the real gap may be much wider than r²SCAN's.", "With spin–orbit coupling a gap in r²SCAN is usually too narrow, so it needn't be nearer the real one than the gap without.", "r²SCAN can choose the wrong magnetic order, or give one to a crystal that really has none."], "caution": "The crystal's structure or ground state is in some doubt; see the notes after the results.", "structure": {"cell": {"a": 10.912, "b": 4.904, "c": 9.748, "beta": 116.52}, "sites": [["Ca", "4i", 0.2505, 0, 0.3778], ["Ca", "4i", 0.2517, 0, 0.8734], ["Ca", "4i", 0.4947, 0, 0.2482], ["Pu", "2a", 0, 0, 0], ["Pu", "2c", 0, 0, 0.5], ["N", "2b", 0, 0.5, 0], ["N", "2d", 0, 0.5, 0.5], ["N", "4i", 0, 0, 0.2789], ["N", "4i", 0.2013, 0, 0.6003], ["N", "4i", 0.2033, 0, 0.1021]], "relaxed_in": "r²SCAN", "starting_structure": "a calculated one, made by putting other elements into a structure from the Materials Project or the Crystallography Open Database and relaxing it with the learned potential PET-OMat"}, "values": {"mean_charges_e": {"Ca": 1.45, "Pu": 2.07, "N": -1.61}, "charges_of_unlike_sites_e": {"Pu1": 1.98, "Pu2": 2.16, "N1": -1.8, "N2": -1.67, "N3": -1.61, "N4": -1.5, "N5": -1.59}, "mean_basin_volumes_Å3": {"Ca": 12.1, "Pu": 16.0, "N": 16.1}}, "ground_state": {"method": "r²SCAN", "program": "our DFT code", "energy_above_hull_meV_per_atom": 0, "magnetic_order": "ferrimagnetic"}, "repeats": [{"of": "Bader's analysis", "report": ["The program critic2 divided VASP's r²SCAN density of our DFT code's structure among the atoms by Bader's method.", "Bader charges, in e, as each element's mean: Ca +1.44, Pu +2.05 and N −1.60.", "Where an element's atoms differ, their charges by site are: Pu1 +1.96, Pu2 +2.14, N1 −1.79, N2 −1.66, N3 −1.60, N4 −1.49 and N5 −1.58."]}], "notes_on_the_results": {"notes": ["The remaining notes are on the crystal's structure and ground state.", "The crystal's relaxation began in space group I4/mmm with 8 atoms in the primitive cell, and didn't keep that symmetry.", "The ground state's moments on plutonium are the spins alone, without the orbital moments that spin–orbit coupling brings. The real moments on plutonium, and their order, may be quite different, or they may vanish."]}, "run_times": {"this_property": ["Our DFT code, r²SCAN single point with Bader charges (16 atoms, 192 k-points, spin-polarised): 36 s on 16 vCPUs (Intel Xeon)."]}}